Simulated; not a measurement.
{"formula": "Rb3CoAg2H9", "space_group": "R-3m", "property": "band gap", "method": {"name": "HSE06, without phonons or spin–orbit coupling", "program": "dft", "known_error": "In our tests HSE06 and r²SCAN disagreed on which magnets are half-metals, as on Co₂MnSi and Co₂FeSi, and we have no test of one spin's gap against measurement."}, "notes": ["HSE06 exaggerates a metal's splitting of the spins, and can make a half-metal of one that really has no such gap, or no moments."], "caution": "The crystal's structure or ground state is in some doubt; see the notes after the results.", "values": {"band_gap_eV": 0.0, "gap_of_one_spin_eV": 2.81, "sizes_of_the_largest_moments_within_atomic_spheres_μB": {"Ag": 0.14, "Co": 0.12, "H": 0.1}}, "structure": {"cell": {"a": 5.869, "c": 21.473}, "sites": [["Rb", "3a", 0, 0, 0], ["Rb", "6c", 0, 0, 0.2149], ["Co", "3b", 0, 0, 0.5], ["Ag", "6c", 0, 0, 0.3776], ["H", "9e", 0.5, 0, 0], ["H", "18h", 0.1259, 0.8741, 0.5418]], "relaxed_in": "r²SCAN", "starting_structure": "a calculated one, made by putting other elements into a structure from the Materials Project or the Crystallography Open Database and relaxing it with the learned potential PET-OMat"}, "ground_state": {"method": "r²SCAN", "program": "dft", "energy_above_hull_meV_per_atom": 83, "band_gap_eV": 0.0, "magnetic_order": "ferromagnetic"}, "notes_on_the_results": {"notes": ["The valence and conduction bands overlap, by at least 0.34 eV.", "It is a half-metal in HSE06: the majority spin has a gap of 2.81 eV, with the Fermi level about 0.3 eV above the gap's lower edge.", "In r²SCAN it isn't a half-metal.", "The remaining notes are on the crystal's structure and ground state.", "DFT often gives a metal weak moments that the real one lacks, so this one's may not be real."]}, "run_times": {"this_property": ["HSE06 single point with band energies (15 atoms, 108 k-points, bands at 7 k-points, spin-polarised): 3.5 min on 16 vCPUs (Intel Xeon).", "PBEsol+U single point (15 atoms, 16 k-points, spin-polarised): 8 s on 4 vCPUs (Intel Xeon).", "HSE06 single point (15 atoms, 108 k-points, spin-polarised): 2.8 min on 16 vCPUs (Intel Xeon).", "Together these used 1.7 vCPU-hours."]}}